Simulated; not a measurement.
{"formula": "(NH4)2PtBr6", "space_group": "Fm-3m", "property": "refractive index and optical absorption", "method": {"name": "r²SCAN+rVV10 by independent particles, moved to HSE06's gap, without excitons, local fields, phonons or spin–orbit coupling", "program": "dft", "known_error": "In our tests on three crystals of molecules or rare-gas atoms the refractive index was 6 to 9% too high, partly because their relaxed cells are denser than the measured ones."}, "notes": ["If p, d or f levels of Pt form a band edge, spin–orbit coupling mixes them, which can brighten a weak or forbidden transition, though not one that parity forbids.", "The onsets rest on HSE06's gap, which is too narrow in such crystals, and leave out excitons, which lower a real edge and so take back much of that error, or reverse it. In our two tests, that gap lay 0.3 and 0.4 eV above the measured edge of absorption."], "caution": "Some of these results are doubtful; see the notes after them.", "values": {"refractive_index_at_long_wavelengths": 2.15, "electronic_permittivity": 4.62, "refractive_index_at_589_nm": 2.36, "abbe_number": null, "onset_of_direct_absorption_at_1_per_μm_eV": 2.62, "onset_above_band_gap_eV": 0.67, "onset_of_direct_absorption_at_10_per_μm_eV": 2.8, "direct_absorption_at_589_nm_per_μm": 0, "efficiency_of_an_ideal_solar_cell_0.5_μm_thick_by_direct_absorption_percent": 8.6}, "structure": {"cell": {"a": 10.265}, "sites": [["N", "8c", 0.25, 0.25, 0.25], ["H", "32f", 0.3077, 0.3077, 0.3077], ["Pt", "4a", 0, 0, 0], ["Br", "24e", 0.2417, 0, 0]], "relaxed_in": "r²SCAN+rVV10", "starting_structure": "a calculated one, made by putting other elements into a structure from the Materials Project or the Crystallography Open Database and relaxing it with the learned potential PET-OMat"}, "ground_state": {"method": "r²SCAN+rVV10", "program": "dft", "energy_above_hull_meV_per_atom": 0, "magnetic_order": "none"}, "notes_on_the_results": {"notes": ["Every transition is moved up by 0.77 eV, which makes the least direct gap 1.97 eV, as in HSE06. The band gap in HSE06 is 1.95 eV, and without phonons nothing is absorbed between the two.", "The transition across r²SCAN+rVV10's least direct gap, at X, is forbidden or nearly so: its Kane energy 2|p|²/m is under 0.01 eV. The first transition at that point whose mean Kane energy is 1 eV or more lies 0.68 eV higher.", "Direct absorption that is under 1 per μm, but can still matter in a thick piece, begins at the least direct gap of 1.97 eV.", "Up to 9 eV, the mean ε₂, smoothed by 0.1 eV, has peaks of 5.3 at 3.4 eV and 4.3 at 5.4 eV.", "The index rises by 0.3120 from 656 to 486 nm, for an Abbe number of 4.4, which doesn't count, since the crystal absorbs at or near those wavelengths.", "Sunlight (AM1.5G) offers 15.6 mA/cm² above the band gap of 1.95 eV, of which a film 500 nm thick on a mirror, with no reflection at its front, absorbs 5.8. With only the radiative loss of a perfect absorber with that gap, a film's efficiency would be 8.6%.", "The remaining notes are on the crystal's structure and ground state.", "In our tests on crystals of molecules, so narrow a gap in r²SCAN+rVV10 was typically 25 to 40% narrower than HSE06's."]}, "run_times": {"this_property": ["HSE06 single point (17 atoms, 4×4×4 k-mesh): 14 s on 16 vCPUs (AMD EPYC).", "r²SCAN+rVV10 single point with independent-particle optics (17 atoms, 4×4×4 k-mesh, 100 bands, k·p interpolation between the k-points): 32 s on 4 vCPUs (Intel Xeon).", "r²SCAN+rVV10 single point with independent-particle optics (17 atoms, 4×4×4 k-mesh, 1 k-point for the optics, 28 empty bands): 18 s on 4 vCPUs (Intel Xeon).", "Together these used 7.1 vCPU-minutes."]}}